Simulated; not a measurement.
{"formula": "HfPd3", "space_group": "P6_3/mmc", "property": "the formation energy and the cohesive energy", "method": {"name": "the RPA on formation and cohesion, starting from the crystal as relaxed in r²SCAN", "program": "VASP 6.6.1", "as_run": ["VASP calculated the energy by the RPA, with exact exchange, on r²SCAN's orbitals, for the structure that r²SCAN relaxed, and moved no atom."], "by_quantity": ["formation energy, cohesive energy: RPA"], "in_general": "Exact exchange plus correlation in the random-phase approximation (RPA), on r²SCAN's orbitals, for the relaxed crystal, its elements and most free atoms, without vibrations. It takes metals and magnets. In our tests it missed 41 measured formation enthalpies by 0.05 eV per atom on average, and r²SCAN by 0.07. Twelve light insulators' cohesive energies were 0.1 to 0.4 eV per atom below the measurements in Goldzak et al. (2022). VASP gives the exchange and correlation energies. In a second check, our DFT code repeats them for the crystal and most elements, but no free atom. Our own scripts combine and extrapolate runs with several cutoffs, k-meshes, boxes and frozen cores.", "caveats": ["The error is judged from the changes with the k-mesh and from tests against a second program. The cohesive energy's error also has an allowance for the free atoms, which is largest, and partly a guess, for an open d shell. Both errors leave out the RPA's own error.", "The RPA's orbitals, r²SCAN's and not PBEsol's, were chosen here partly because they matched measured energies and volumes slightly better, in tests that may have included this crystal."]}, "notes": ["VASP calculated the energy by the RPA, with exact exchange, on r²SCAN's orbitals, for the structure that r²SCAN relaxed, and moved no atom.", "The error is judged from the changes with the k-mesh and from tests against a second program. The cohesive energy's error also has an allowance for the free atoms, which is largest, and partly a guess, for an open d shell. Both errors leave out the RPA's own error. The calculations went as far as 32 k-points for HfPd₃, with reduced cutoffs on the finest mesh."], "structure": {"cell": {"a": 5.62, "c": 9.228}, "sites": [["Hf", "2a", 0, 0, 0], ["Hf", "2c", "1/3", "2/3", 0.25], ["Pd", "6g", 0.5, 0, 0], ["Pd", "6h", 0.8309, 0.6618, 0.25]], "relaxed_in": "r²SCAN", "starting_structure": "a measured one from the Crystallography Open Database"}, "values": {"formation_energy_by_the_RPA_in_eV_per_atom": -0.92, "cohesive_energy_by_the_RPA_in_eV_per_atom": 5.18}, "notes_on_the_results": {"notes": ["Formation energy by the RPA: −0.92 ± 0.03 eV per atom, from hcp Hf (space group P6_3/mmc) and fcc Pd (space group Fm-3m), whose energies were found beforehand. Solid Hf and Pd are as r²SCAN+rVV10 relaxed them.", "r²SCAN itself gives a formation energy of −0.881 eV per atom. From the RPA's forms of the elements, without the false moments that it gives metallic Pd, it would give about −0.89.", "Cohesive energy by the RPA: 5.18 ± 0.11 eV per atom, from free atoms, without zero-point motion. For comparison, it gives 6.3 ± 0.3 for hcp Hf and 3.57 for fcc Pd, in eV per atom.", "r²SCAN itself gives a cohesive energy of 5.55 eV per atom. On the same structure as the RPA, exact exchange alone gives 1.3 eV per atom. All of these leave out spin–orbit coupling, which lowers a free atom of Hf, whose shell is open. That alone would make a measured cohesive energy lower."], "on_the_method": {"uncertainty_of_the_calculation": {"formation energy": "0.03 eV per atom", "cohesive energy": "0.11 eV per atom"}}}, "run_times": {"this_calculation": ["Choice of k-meshes: 1 s on 4 vCPUs (AMD EPYC).", "VASP, r²SCAN ground state (16 atoms, 864 k-points): 18 min on 16 vCPUs (AMD EPYC).", "VASP, RPA@r²SCAN total energy with its ground state (16 atoms, 4 k-points, 460 eV cutoff, all bands, 307 eV response cutoff): 1.8 h on 32 vCPUs (Intel Xeon).", "VASP, RPA@r²SCAN total energy at reduced cutoffs with its ground state, 3 runs (16 atoms, 380 eV cutoff, bands to 220 eV, 150 eV response cutoff): from 8.0 min (4 k-points) to 2.7 h (32 k-points) on 32 vCPUs, summing to 4.0 h.", "Together these used 191 vCPU-hours."]}}